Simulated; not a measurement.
{"title": "HF breaking the Ge–Si dimer bond of (*Ge)₂(*SiH)GeF, on Si₀.₅Ge₀.₅(100)-(2×1), with one H on each dimer atom", "sort": "cleavage of a dimer bond", "process": "chemical etching, by neutral molecules or atoms in a vacuum, with no ions, light or solvent", "equation": "(*Ge)₂(*SiH)GeF + HF(g) → (*Ge)₂GeF₂ + *SiH₂", "notation": "A star marks an atom that is bound to the rest of the solid, a dot a dangling bond, and (g) one molecule or atom in the gas.", "surface": "Si₀.₅Ge₀.₅(100)-(2×1), with one H on each dimer atom. On the reacting Ge atom, F took the place of H.", "molecules": ["HF, hydrogen fluoride"], "series": [{"series": "A molecule breaks one of a surface atom's bonds (the etchant: HF; the surface: Si₀.₅Ge₀.₅(100)-(2×1), with one H on each dimer atom; the site: 1; the bond: to *SiH (a dimer bond); the atom's end groups: F; the atom's bonds to the solid: 3)", "what_changes": "the proton's relay", "here": "none"}, {"series": "A molecule breaks one of a surface atom's bonds (the etchant: HF; the proton's relay: none; the surface: Si₀.₅Ge₀.₅(100)-(2×1), with one H on each dimer atom; the site: 1; the atom's end groups: F; the atom's bonds to the solid: 3; the kind of bond: one to the solid)", "what_changes": "the bond", "here": "to *SiH (a dimer bond)"}, {"series": "A molecule breaks one of a surface atom's bonds (the etchant: HF; the proton's relay: none; the surface: Si₀.₅Ge₀.₅(100)-(2×1), with one H on each dimer atom; the site: 1; the bond: to *SiH (a dimer bond); the atom's bonds to the solid: 3)", "what_changes": "the atom's end groups", "here": "F"}, {"series": "A molecule breaks one of a surface atom's bonds (the etchant: HF; the proton's relay: none; the atom's end groups: F; the atom's bonds to the solid: 3; the kind of bond: one to the solid)", "what_changes": "the surface and its site, and where an atom has unlike bonds the one that breaks", "here": "Si₀.₅Ge₀.₅(100)-(2×1), with one H on each dimer atom; site 1; (*Ge)₂(*SiH)GeF; bond to *SiH (a dimer bond)"}, {"series": "A molecule breaks one of a surface atom's bonds (the etchant: HF; the proton's relay: none; the surface: Si₀.₅Ge₀.₅(100)-(2×1), with one H on each dimer atom; the site: 1; the atom's end groups at first: F; the kind of bond: one to the solid; the earlier steps' gas: HF)", "what_changes": "the number of earlier steps on that atom, and where an atom has unlike bonds the one that breaks", "here": "0, (*Ge)₂(*SiH)GeF, bond to *SiH (a dimer bond)"}], "method": {"slab": "The slab was cut from the bulk crystal, with 7 atomic layers and an H-capped back. The lowest 2 layers and their H are held. For this record DFT relaxed all but the 32 held atoms of the slab's 80 (Ge₂₈Si₂₈H₂₃F), in a periodic cell of 11.07 by 11.07 Å at 90° (1.22 nm²) that is 25 Å high.", "dft": "Plane-wave PAW DFT, with a cutoff of 570 eV (around which the plane waves fade out), a 2×2 mesh of k-points shifted from Γ by 0.5 and 0.5 of a step, Gaussian smearing of 0.01 eV and a dipole correction. Each gas is one molecule in a box, at the same cutoff. Structures were converged on r²SCAN+rVV10's own forces, to 0.03 eV/Å unless a doubt says otherwise, by our optimiser, in which a learned potential only chooses the next point. Each energy is then a single point with a search for lower electronic states, magnetic ones included. The values in HSE06-D3(BJ), rev-vdW-DF2, RPBE and ωB97M-V are such single points on r²SCAN+rVV10's structures, and not those methods' own minima or saddles. RPBE has no dispersion term, so can put a state that dispersion binds, as it does a large adsorbed molecule, far too high.", "search": "Paths were searched with the potential PET-MAD (PET-MAD-S 1.6, learned from r²SCAN without spin), with D3(BJ) added. From 1 choice of reacting atoms it relaxed 99 poses with the bonds half made, tried to climb from 5 of them to saddles, and drove the bonds from 10 other starts, and found 15 paths, repeats included. 2 of the lowest paths were then tried in DFT. The record gives one that runs downhill from the gas if there is one, and otherwise the lowest, preferring those without side reactions. Each saddle has a negative curvature in DFT, and was followed down on both sides. A lower path, or another reaction altogether, may exist. Any barrier between the gas and the path's start wasn't searched for in DFT. Beside those counts, a second search from 23 new starts, with another learned potential, offered DFT one further path. The lowest product was also sought by a second search, from new starts. DFT also relaxed an adsorbed form that an earlier search had met on this surface, for this step or another. That gave the adsorbed complex.", "zero_point_terms": "They are harmonic, from the vibrations of 10 atoms at and around the reacting bonds, with all the others held.", "warnings": "The optimiser's points go through the program's interface for dynamics, which can warn of a trajectory's energy whenever the search jumps to an unrelated structure. A real change of electronic state at a given structure shows against its single point, and is then listed as a doubt."}, "known_errors": ["Where 17 saddles from the same search were set against experiments, mostly for small molecules on silicon and metals, r²SCAN+rVV10's energy from the gas was off by 0.38 eV on average (70% of their mean size), and too low in 16. Against seven measured activation energies of eliminations from silanes, halodisilanes and germanes in the gas, r²SCAN+rVV10 with zero-point terms was off by 0.18 eV on average (8%), and missed our mark on the changes between like reactions (0.28 eV off, or about 100% of their mean size). On those molecules ωB97M-V (7%) and CCSD(T) (5%) met our marks. The highest step of one atom's removal didn't predict the measured activation energies of eight whole etches of Si and SiO₂, and missed our mark. Three of those, all by halogens or their atoms, had a stage for which no path to a stable product was found, and the other five were off by 0.8 eV on average (about 80%).", "In a random 44 steps with a whole barrier, a harder search from another seed moved that by a mean 0.04 eV (3%), and lowered no highest saddle by over 0.05 eV, but in two it found only a barrier 0.3 or 0.5 eV (5 or 48%) higher. Of eight with a partial or stray path, it lowered one by 1.05 eV (75% of those barriers' mean). Of 11 with no barrier, it gave a saddle in one. ", "Energies are electronic ones, extrapolated to no smearing, with no zero-point, thermal or entropy terms and no spin–orbit coupling. They hold for this slab and coverage, and the slab's size wasn't varied for this case."], "doubts": ["The alloy is one random arrangement, with each layer half Ge and every dimer Si–Ge, whereas Ge gathers at a real face."], "reacting_bonds": {"mechanism_searched": "The reacting Ge atom gains F, and the Si atom from which it parts gains H.", "site_and_mechanism": "directly", "bonds_to_form": ["Ge52–F81", "Si49–H82"], "bonds_to_break": ["F81–H82", "Ge52–Si49"]}, "outcome": "One saddle was found on the path.", "values": [{"quantity": "barrier", "definition": "The energy of the saddle less that of the adsorbed complex. The path itself starts 0.07 eV above the latter, and no barrier between those two was calculated.", "eV": {"r²SCAN+rVV10": 1.6, "HSE06-D3(BJ)": 1.66, "rev-vdW-DF2": 1.49, "RPBE": 1.53, "ωB97M-V": 1.8}, "agreement": "The slab's 4 methods with dispersion span 0.31 eV, or 19% of r²SCAN+rVV10's value.", "zero_point_term_to_add_eV": {"r²SCAN+rVV10": -0.1}}, {"quantity": "saddle's energy from the gas", "definition": "The energy of the saddle less that of the reactants apart. It's negative where the saddle lies below the gas's level.", "eV": {"r²SCAN+rVV10": 1.05, "HSE06-D3(BJ)": 1.18, "rev-vdW-DF2": 0.99, "RPBE": 1.33, "ωB97M-V": 1.26}, "agreement": "The slab's 4 methods with dispersion agree on the sign, and span 0.27 eV, or 26% of r²SCAN+rVV10's value. RPBE, without dispersion, has the same sign as r²SCAN+rVV10.", "zero_point_term_to_add_eV": {"r²SCAN+rVV10": -0.02}}, {"quantity": "reverse barrier", "definition": "The energy of the saddle less that of the path's end.", "eV": {"r²SCAN+rVV10": 1.87, "HSE06-D3(BJ)": 1.8, "rev-vdW-DF2": 1.68, "RPBE": 1.61, "ωB97M-V": 2.11}, "agreement": "The slab's 4 methods with dispersion span 0.43 eV, or 23% of r²SCAN+rVV10's value.", "zero_point_term_to_add_eV": {"r²SCAN+rVV10": -0.04}}, {"quantity": "adsorption energy", "definition": "The energy of the adsorbed complex less that of the reactants apart. It's negative where the gas binds, before it reacts. Only places near the reacting sites were searched.", "eV": {"r²SCAN+rVV10": -0.55, "HSE06-D3(BJ)": -0.48, "rev-vdW-DF2": -0.5, "RPBE": -0.2, "ωB97M-V": -0.53}, "agreement": "The slab's 4 methods with dispersion agree on the sign, and span 0.07 eV, or 13% of r²SCAN+rVV10's value. RPBE, without dispersion, has the same sign as r²SCAN+rVV10.", "zero_point_term_to_add_eV": {"r²SCAN+rVV10": 0.08}}, {"quantity": "reaction energy", "definition": "The energy of the path's end less that of the reactants apart. It's negative where the step releases energy. The product is the minimum in which this path ends, and may not be the lowest.", "eV": {"r²SCAN+rVV10": -0.82, "HSE06-D3(BJ)": -0.61, "rev-vdW-DF2": -0.69, "RPBE": -0.28, "ωB97M-V": -0.85}, "agreement": "The slab's 4 methods with dispersion agree on the sign, and span 0.24 eV, or 29% of r²SCAN+rVV10's value. RPBE, without dispersion, has the same sign as r²SCAN+rVV10.", "zero_point_term_to_add_eV": {"r²SCAN+rVV10": 0.02}}], "rate_constants": {"about": "log₁₀ of rates in s⁻¹ over one saddle at one site, by harmonic transition-state theory. Each takes its method's energies, and r²SCAN+rVV10's quantum vibrations of the atoms that the zero-point terms cover, with those under 50 cm⁻¹ raised to that. The spread is that of the methods with dispersion. It isn't the whole error, since tunnelling, other paths, anharmonic motion and the other atoms' entropy are left out. None is given where a barrier is too low for the theory, or from a molecule that the method binds by under 3kT. They haven't been checked against measurements, and aren't rates of growth or etching.", "tables": [{"of": "From the gas over the saddle. It's for a free site and an ideal gas at 1 Torr, and holds while adsorbed molecules mostly desorb again. None is given where they would mostly fill the site.", "rates": [{"celsius": 25, "log10_per_second": {"r²SCAN+rVV10": -14.1, "HSE06-D3(BJ)": -16.3, "rev-vdW-DF2": -12.9, "RPBE": -18.8, "ωB97M-V": -17.6}, "spread_in_decades": 4.7}, {"celsius": 250, "log10_per_second": {"r²SCAN+rVV10": -6.7, "HSE06-D3(BJ)": -7.9, "rev-vdW-DF2": -6.0, "RPBE": -9.3, "ωB97M-V": -8.7}, "spread_in_decades": 2.7}, {"celsius": 600, "log10_per_second": {"r²SCAN+rVV10": -2.6, "HSE06-D3(BJ)": -3.4, "rev-vdW-DF2": -2.2, "RPBE": -4.2, "ωB97M-V": -3.8}, "spread_in_decades": 1.6}]}, {"of": "From the adsorbed complex over the saddle. The molecule can desorb instead, so this doesn't rank gases by how readily they react.", "rates": [{"celsius": 25, "log10_per_second": {"r²SCAN+rVV10": -13.0, "HSE06-D3(BJ)": -14.0, "rev-vdW-DF2": -11.0, "RPBE": -11.8, "ωB97M-V": -16.3}, "spread_in_decades": 5.3}, {"celsius": 250, "log10_per_second": {"r²SCAN+rVV10": -2.0, "HSE06-D3(BJ)": -2.5, "rev-vdW-DF2": -0.8, "RPBE": null, "ωB97M-V": -3.8}, "spread_in_decades": 3.0}, {"celsius": 600, "log10_per_second": {"r²SCAN+rVV10": 3.9, "HSE06-D3(BJ)": 3.6, "rev-vdW-DF2": 4.6, "RPBE": null, "ωB97M-V": 2.8}, "spread_in_decades": 1.8}]}, {"of": "Backwards from the path's end over the saddle.", "rates": [{"celsius": 25, "log10_per_second": {"r²SCAN+rVV10": -18.5, "HSE06-D3(BJ)": -17.2, "rev-vdW-DF2": -15.1, "RPBE": -14.0, "ωB97M-V": -22.5}, "spread_in_decades": 7.4}, {"celsius": 250, "log10_per_second": {"r²SCAN+rVV10": -5.0, "HSE06-D3(BJ)": -4.2, "rev-vdW-DF2": -3.0, "RPBE": -2.4, "ωB97M-V": -7.2}, "spread_in_decades": 4.2}, {"celsius": 600, "log10_per_second": {"r²SCAN+rVV10": 2.2, "HSE06-D3(BJ)": 2.7, "rev-vdW-DF2": 3.4, "RPBE": 3.8, "ωB97M-V": 0.9}, "spread_in_decades": 2.5}]}]}, "notes": ["A separate search over sites and conformers found no product of this equation alone that lies more than 0.05 eV below this path's."], "states": {"about": "All of these are r²SCAN+rVV10's, unless a key names another method. An atom's number is its place in the cell, and a bonded neighbour is any atom within about 1.3 times the sum of the covalent radii, which at a saddle can be a mere contact. Energies count from the surface before the step, with any arriving gas far away. An imaginary wavenumber is from DFT's curvature along a direction that the optimiser's model gave, so its size is a lower limit. Stiff vibrations are the harmonic ones above 1300 cm⁻¹, of the atoms around the reacting bonds alone. Bader's charges are left out where their basins were doubtful, and on a slab with covalent bonds between like atoms, where their signs can mislead. Löwdin's are on another scale, and are too positive by the electrons that their orbitals miss, as their mean shows. A slab's gap and edges are those of the whole thin slab at its k-points, surface states and underside included, so they aren't the material's own. Those points omit Γ, so they can overstate even the slab's gap, and serve only to compare states. Where a molecule has no bound empty level, its LUMO is a state of its box. The dipole is the whole cell's, and is positive where its positive end is on top.", "in_order": [{"state": "the surface before the step", "is": "a minimum", "lengths_Å": {"Ge52–Si49": 2.46}, "stiff_vibrations_per_cm": [2170], "bonded_neighbours_Å": {"Si49": "H73 1.49, Si42 2.36, Ge41 2.39, Ge52 2.46", "Ge52": "F80 1.76, Ge44 2.44, Ge45 2.45, Si49 2.46"}, "loewdin_charges_e": {"Si49": 0.17, "Ge52": 0.58, "mean of all atoms": 0.03}, "gap_eV": {"r²SCAN+rVV10": 1.64, "HSE06-D3(BJ)": 2.04}, "band_edges_from_the_vacuum_eV": {"r²SCAN+rVV10": {"highest_filled": -5.37, "lowest_empty": -3.73}, "HSE06-D3(BJ)": {"highest_filled": -5.6, "lowest_empty": -3.56}}, "dipole_e_Å": -0.21}, {"state": "the arriving gas", "is": "a molecule of HF", "lengths_Å": {"F81–H82": 0.92}, "stiff_vibrations_per_cm": [4095], "bonded_neighbours_Å": {"F81": "H82 0.92", "H82": "F81 0.92"}, "loewdin_charges_e": {"F81": -0.46, "H82": 0.53, "mean of all atoms": 0.04}, "homo_lumo_gap_eV": {"r²SCAN+rVV10": 9.73, "HSE06-D3(BJ)": 10.74}}, {"state": "the adsorbed complex", "is": "a minimum off the path, the lowest that was found with the gas whole, which may lie at another site", "energy_eV": -0.55, "lengths_Å": {"F81–H82": 0.95, "H82–F80": 1.6, "H82–Ge52": 2.77}, "stiff_vibrations_per_cm": [2170, 3514], "bonded_neighbours_Å": {"Ge52": "F80 1.81, Ge44 2.44, Ge45 2.44, Si49 2.46", "F80": "Ge52 1.81", "F81": "H82 0.95", "H82": "F81 0.95"}, "loewdin_charges_e": {"Ge52": 0.51, "F80": -0.47, "F81": -0.49, "H82": 0.48, "mean of all atoms": 0.03}, "gap_eV": {"r²SCAN+rVV10": 1.63, "HSE06-D3(BJ)": 2.03}, "dipole_e_Å": -0.18}, {"state": "the path's start", "is": "a minimum", "energy_eV": -0.48, "lengths_Å": {"Ge52–F81": 3.31, "Si49–H82": 3.35, "F81–H82": 0.94, "Ge52–Si49": 2.46}}, {"state": "the saddle", "is": "a saddle", "energy_eV": 1.05, "lengths_Å": {"Ge52–F81": 2.17, "Si49–H82": 2.07, "F81–H82": 1.01, "Ge52–Si49": 3.15}, "angles_deg": {"H82–F81–Ge52": 81, "Si49–Ge52–F81": 67, "F81–H82–Si49": 166, "Ge52–Si49–H82": 46}, "imaginary_wavenumber_per_cm": 216, "stiff_vibrations_per_cm": [2093, 2290], "bonded_neighbours_Å": {"Si49": "H73 1.51, Si42 2.35, Ge41 2.39", "Ge52": "F80 1.77, F81 2.17, Ge44 2.43, Ge45 2.43", "F81": "H82 1.01, Ge52 2.17", "H82": "F81 1.01"}, "loewdin_charges_e": {"Si49": -0.06, "Ge52": 0.78, "F81": -0.39, "H82": 0.38, "mean of all atoms": 0.03}, "gap_eV": {"r²SCAN+rVV10": 1.56, "HSE06-D3(BJ)": 1.98}, "dipole_e_Å": -0.18}, {"state": "the path's end", "is": "a minimum", "energy_eV": -0.82, "lengths_Å": {"Ge52–F81": 1.74, "Si49–H82": 1.48, "F81–H82": 2.37, "Ge52–Si49": 4.14}, "stiff_vibrations_per_cm": [2167, 2225], "bonded_neighbours_Å": {"Si49": "H82 1.48, H73 1.49, Si42 2.35, Ge41 2.39", "Ge52": "F81 1.74, F80 1.76, Ge44 2.43, Ge45 2.43", "F81": "Ge52 1.74", "H82": "Si49 1.48"}, "loewdin_charges_e": {"Si49": 0.28, "Ge52": 1.05, "F81": -0.48, "H82": -0.03, "mean of all atoms": 0.03}, "gap_eV": {"r²SCAN+rVV10": 1.71, "HSE06-D3(BJ)": 2.11}, "dipole_e_Å": -0.25}]}, "structures": {"about": "Positions in Å of the reacting groups and the atoms that hold them, with the vacuum along +z. The minima and saddles are r²SCAN+rVV10's. The slab is periodic in its plane, so two bonded atoms may be printed a cell apart.", "the path's start": "Ge41 4.21 4.08 13.94; Si42 6.99 6.86 13.86; Ge44 6.81 1.39 13.92; Ge45 9.67 4.26 13.85; Si49 6.02 5.11 15.11; Ge52 7.73 3.35 15.04; H73 5.70 5.45 16.52; F80 8.18 3.00 16.76; F81 8.38 5.39 17.55; H82 8.34 4.46 17.44", "the saddle": "Ge41 4.24 4.10 13.98; Si42 6.96 6.83 13.87; Ge44 6.75 1.34 13.87; Ge45 9.71 4.31 13.79; Si49 5.99 5.17 15.22; Ge52 8.18 2.91 15.06; H73 5.33 5.88 16.37; F80 9.29 1.82 15.89; F81 7.76 3.53 17.10; H82 7.11 4.14 16.62", "the path's end": "Ge41 4.19 4.11 13.95; Si42 6.96 6.89 13.85; Ge44 6.79 1.34 13.91; Ge45 9.71 4.27 13.83; Si49 5.51 5.64 15.23; Ge52 8.41 2.68 15.13; H73 4.59 6.60 15.90; F80 9.61 1.50 15.65; F81 7.92 3.26 16.70; H82 6.27 4.91 16.28"}, "run_times": ["r²SCAN+rVV10 relaxation, with the learned potential PET-MAD choosing the steps, 8 runs (80 to 82 atoms): 63 to 149 s each on 16 vCPUs (AMD EPYC, Intel Xeon, Intel Xeon 6975P-C).", "r²SCAN+rVV10 single point, with a search for lower electronic states, 11 runs (80 to 82 atoms): 87 to 222 s each on 16 vCPUs (AMD EPYC, AMD EPYC 9755, Intel Xeon).", "search for the step's paths with the learned potential PET-MAD and D3(BJ) (82 atoms): 1,105 s on 16 vCPUs (AMD EPYC).", "starts for a second search with the learned potential PET-MAD and D3(BJ) (82 atoms): 422 s on 8 vCPUs (AMD EPYC).", "searches for saddles and their ends with a learned potential, and not DFT (82 atoms): 18 s on one shared H100.", "single points on a second search's paths with the learned potential PET-MAD and D3(BJ) (82 atoms): 36 s on 4 vCPUs (AMD EPYC).", "r²SCAN+rVV10 relaxation of a molecule in the DFT code, with the learned potential PET-MAD choosing the steps (2 atoms): 11 s on 8 vCPUs (AMD EPYC).", "r²SCAN+rVV10 single point of a molecule in the DFT code, with a search for lower electronic states (2 atoms): 17 s on 8 vCPUs (AMD EPYC).", "r²SCAN+rVV10 search for saddles and their ends in the DFT code, with the learned potential PET-MAD choosing the steps (82 atoms): 1,196 s on 16 vCPUs (Intel Xeon).", "search for the lowest product with the learned potential PET-MAD and D3(BJ) (82 atoms): 125 s on 16 vCPUs (Intel Xeon).", "first guesses at the step's saddles with the learned potential PET-MAD and D3(BJ) (82 atoms): 154 s on 16 vCPUs (Intel Xeon).", "relaxations with a learned potential, and not DFT (82 atoms): 28 s on one shared H100.", "checks of the proposed structures with the learned potential PET-MAD and D3(BJ) (82 atoms): 16 s on 8 vCPUs (AMD EPYC).", "rev-vdW-DF2 single point of a molecule in the DFT code, with a search for lower electronic states (2 atoms): 9 s on 8 vCPUs (AMD EPYC).", "RPBE single point of a molecule in the DFT code, with a search for lower electronic states (2 atoms): 6 s on 8 vCPUs (AMD EPYC).", "HSE06-D3(BJ) single point of a molecule in the DFT code, with a search for lower electronic states (2 atoms): 12 s on 8 vCPUs (AMD EPYC).", "ωB97M-V single point of a molecule in the DFT code, with a search for lower electronic states (2 atoms): 30 s on 8 vCPUs (AMD EPYC).", "rev-vdW-DF2 single point, with a search for lower electronic states (80 atoms): 86 s on 16 vCPUs (AMD EPYC).", "RPBE single point, with a search for lower electronic states (80 atoms): 145 s on 16 vCPUs (Intel Xeon).", "HSE06-D3(BJ) single point, with a search for lower electronic states (80 atoms): 24 s on one H200.", "ωB97M-V single point, with a search for lower electronic states (80 atoms): 56 s on one H200.", "rev-vdW-DF2 single points on 3 structures in the DFT code, with a search for lower electronic states (82 atoms): 276 s on 16 vCPUs (Intel Xeon 6975P-C).", "RPBE single points on 3 structures in the DFT code, with a search for lower electronic states (82 atoms): 306 s on 16 vCPUs (AMD EPYC 9755).", "HSE06-D3(BJ) single points on 3 structures in the DFT code, with a search for lower electronic states (82 atoms): 55 s on one H100.", "ωB97M-V single points on 3 structures in the DFT code, with a search for lower electronic states (82 atoms): 181 s on one H100.", "r²SCAN+rVV10 force constants by finite differences in the DFT code, 4 runs (80 to 82 atoms): 700 to 1,642 s each on 16 vCPUs (AMD EPYC, AMD EPYC 9755).", "r²SCAN+rVV10 force constants by finite differences in the DFT code (2 atoms): 25 s on 8 vCPUs (AMD EPYC)."]}